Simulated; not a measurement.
{"formula": "Y6ZnS5", "space_group": "C2/m", "property": "electric field gradients and quadrupole couplings", "method": {"name": "r²SCAN", "program": "dft", "known_error": "In our tests on 74 crystals, 83 quadrupole couplings of various elements lay typically 10% from the measured ones, and within 25% four times in five, though small ones can be far off."}, "caution": "Some of these results are doubtful; see the notes after them.", "structure": {"cell": {"a": 6.853, "b": 11.845, "c": 6.845, "beta": 109.44}, "sites": [["Y", "4i", 0.2492, 0, 0.7519], ["Y", "8j", 0.2516, 0.334, 0.7522], ["Zn", "2a", 0, 0, 0], ["S", "2d", 0, 0.5, 0.5], ["S", "4g", 0, 0.3339, 0], ["S", "4h", 0, 0.1689, 0.5]], "relaxed_in": "r²SCAN", "starting_structure": "a calculated one from the Alexandria database"}, "values": {"sites": null}, "ground_state": {"method": "r²SCAN", "program": "dft", "energy_above_hull_meV_per_atom": 0, "magnetic_order": "none"}, "notes_on_the_results": {"notes": ["The gradients are for atoms at rest. Vzz is the tensor's principal value of largest size, in 10²¹ V/m², and η its asymmetry. C_Q is the size of eQVzz/h, for ⁶⁷Zn, which has spin 5/2 and Q = +122 mb (Stone, IAEA, INDC(NDS)-0833, 2021). A site's number counts its element's sites in the structure's order. None is given as a value, since a gradient at Zn didn't settle.", "The gradient at Zn didn't settle, since its Vzz of about +0.54 changes by 0.19 on a coarser mesh of k-points.", "Vzz at other sites: Y1 −4.85, Y2 −5.03, S1 −1.68 (with η = 0.81, so of unsure sign), S2 +0.88, S3 −0.97.", "At another element's site that isn't called unsure, a coarser mesh of k-points may change the gradient by up to a quarter, or by 0.04 × 10²¹ V/m² where it is small."]}, "run_times": {"this_property": ["r²SCAN single point with electric field gradients, 2 runs (12 atoms): 12 s (360 k-points) and 19 s (720 k-points) on 16 vCPUs (AMD EPYC)."]}}